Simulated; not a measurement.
{"formula": "Sm(SeO3)Cl", "space_group": "Pnma", "property": "point defect", "of": {"defect": "Hf on Sm's site"}, "method": {"name": "r²SCAN supercell at one k-point, searched from several starting structures in PBEsol, relaxed in VASP, given its energies by single points in our DFT code, corrected for its size, and set against HSE06's band edges", "program": "VASP 6.6.1 for the supercells' structures, with our DFT code for their energies, our DFT code for the band edges and the permittivity, and pydefect 0.10.1 for the correction", "known_error": "Twenty donors' levels were 0.15 eV from measured ones on average, but the seven deeper than 0.1 eV were 0.4 off and the worst 1.4; formation energies were 0.5 eV off for Schottky and Frenkel pairs, nearly all in halides, and a like calculation of neutral oxygen vacancies was 0.8 eV off. All those tests but the oxygen vacancies' had VASP's energies for the supercells, and not our DFT code's. The cells weren't relaxed again in our DFT code, which would usually change the energies only slightly. A capture's relaxation and emission peak are more sensitive to that."}, "notes": ["Charges from +2 to −3 were calculated, in a supercell of 48 atoms whose images lie 10.2 Å apart. There, at one mean-value k-point, away from Γ, VASP relaxed 22 defect structures with PBEsol, and then, with r²SCAN, the best at each charge that the defect held. A relaxation stops, often at its first step in the second functional, once it is predicted to gain under 4 meV more in the first or 8 meV in the second, and that gain is counted. One that runs out of steps may have up to 50 meV left. The size correction (after Kumagai and Oba) uses a static permittivity of 7.7 to 9.0 by axis.", "Aligned by the mean electrostatic potential, HSE06's valence-band top lies 0.59 eV below r²SCAN's, and its conduction-band bottom 0.44 eV above r²SCAN's, whose gap is 5.01 eV with the supercell's settings. The 4f electrons of Sm are held in the core, so any band edge, level or trapping that they would bring is left out. Unless it is said below, a deep level stays put while those edges move, so its depth changes by that edge's shift.", "Where Hf has a partly filled d or f shell, its levels are less sure, since r²SCAN misplaces such a shell.", "Each charge's spin was chosen at a k-point that splits degenerate levels, and in PBEsol unless another came close there, so a higher one may be the true one. Only the nearest neighbours are listed, so longer bonds may be left out. HSE06 often makes so wide a gap too narrow, by a few tenths of an eV or, in the widest, by over 2 eV, so levels may lie further from one edge or both than is given, and one just inside the true gap may be missed. The edges' error also passes into the formation energies of charged states, and of those with a shallow or localised carrier.", "Spin–orbit coupling is left out, though it is strong in the 5d shell of Hf, so any level or spin that involves that shell is less sure.", "The remaining notes are on the crystal's structure and ground state.", "Sm is calculated as trivalent, with its 4f electrons held in the core, so their moment and levels are left out. Its PAW file is pslibrary's, regenerated with an added f projector that was set by agreement with VASP.", "Sm's empty 4f level may really lie below the conduction band, and narrow the gap.", "The gap in r²SCAN is usually too narrow, unless a real 4f level lies inside it."], "caution": "Some of these results are doubtful; see the notes after them.", "values": {"host_band_gap_eV": 6.04, "stable_charges": [1, -1], "further_charges_may_be_stable": true, "transition_levels": [{"charges": "+1/-1", "above_valence_band_eV": 3.92, "below_conduction_band_eV": 2.12}], "formation_energy_with_fermi_level_at_valence_band_top_eV": {"+1": -1.01, "0": 2.96, "-1": 6.84}, "formation_energy_with_fermi_level_in_mid_gap_eV": 2.01, "growth_for_these_energies": {"chemical_potentials_from_elements_at_0_K_eV": {"Hf": -8.5, "Sm": -7.66}, "in_equilibrium_with": ["elemental Se", "solid HfO₂ from the Materials Project", "solid Sm₃O₂(SeO₃)₂Cl from OQMD", "solid Sm₂O(SeO₃)₂ from OQMD"]}, "capture_of_a_carrier": {"charge_before": -1, "captures": "hole", "zero_phonon_line_eV": 3.88, "relaxation_energy_eV": 1.26, "mean_phonon_energy_meV": 58, "huang_rhys_factor": null, "classical_barrier_to_nonradiative_capture_eV": 1.35, "emission_peak_if_radiative_eV": 2.61, "emission_width_at_300_K_eV": 0.71}}, "structure": {"cell": {"a": 7.38, "b": 7.104, "c": 8.974}, "sites": [["Sm", "4c", 0.1087, 0.25, 0.0382], ["Se", "4c", 0.213, 0.25, 0.6308], ["Cl", "4c", 0.4438, 0.25, 0.1823], ["O", "4c", 0.2519, 0.25, 0.8145], ["O", "8d", 0.143, 0.5754, 0.0688]], "relaxed_in": "r²SCAN", "starting_structure": "a calculated one from the Materials Project"}, "ground_state": {"method": "r²SCAN", "program": "our DFT code", "energy_above_hull_meV_per_atom": 0, "magnetic_order_without_4f_moments": "none"}, "notes_on_the_results": {"notes": ["The formation energies and levels are from single points in our DFT code with r²SCAN, at the same k-point, on the structures that VASP relaxed: the perfect cell's and the defect's at charges of +1, 0, −1, −2 and −3. The elements' energies are our DFT code's too, as the chemical potentials are. The structures, the spins, the orbitals that decide which states count and the relaxation that follows a capture are VASP's. So are r²SCAN's own gap and band edges above, and the energy by which the perfect crystal traps a carrier, which therefore compares only roughly with the energies here. Our DFT code holds the 4f electrons of Sm in the core too, with an f projector that was set by agreement with VASP.", "The level (+1/−1) takes more than one electron at once, but there the charge 0 lies 0.05 eV higher, so near that a negative U isn't shown.", "At a charge of +1, it has 5 O at 2.02 to 2.20 Å and 2 Cl at 2.56 to 2.61 Å, where Sm had 5 O at 2.27 to 2.43 Å and 2 Cl at 2.79 Å. At a charge of −1, it has 5 O at 1.86 to 2.39 Å and 2 Cl at 2.66 to 2.80 Å, where Sm had 5 O at 2.27 to 2.43 Å and 2 Cl at 2.79 Å, and lies 0.3 Å off the site, and one O atom has moved 0.7 Å off its site. At a charge of −3, it has 5 O at 1.90 to 2.33 Å and 1 Cl at 2.64 Å, where Sm had 5 O at 2.27 to 2.43 Å and 2 Cl at 2.79 Å (of which 1 Cl is now 3.32 Å away), and one O atom has moved 1.9 Å off its site.", "By these energies the crystal can't form from Cl₂ and O₂ at 1000 K and 1 bar (−1.20 eV for Cl and −1.10 eV for O), so the growth that needs the least of those gases is taken, whether or not it is the best. The competing phases have Sm only as trivalent, so a real phase with another valence could raise the defect's least cost.", "At a charge of −1 the defect can capture a hole from the valence-band top, which frees 3.88 eV. The atoms then move, by 5.5 amu^½ Å in mass-weighted distance, and give 1.26 eV to phonons, so the emission peaks at 2.61 eV. Of that relaxation, 0.35 eV is the correction for the cell's size, mostly for the ions' polarisation beyond it. The motion and its forces are only those within the cell. By the forces that set off that motion, the phonons' mean energy is 58 meV, and so the Huang–Rhys factor is 22. That makes the band 0.64 eV wide at half its height in the cold, and 0.71 eV at 300 K. The two states' parabolas cross 1.4 eV up, which is the classical barrier to capture without light. Any error in HSE06's gap passes into these energies. This capture is at the level (0/−1), 3.88 eV above the valence-band top and 2.17 eV below the conduction-band bottom. That isn't among the levels above, since the state at a charge of 0 misses being stable by 0.05 eV where it comes nearest. In that state, with one unpaired electron and 58% of the atoms' spin on one Se, it has 5 O at 1.92 to 2.29 Å and 2 Cl at 2.61 to 2.76 Å, where Sm had 5 O at 2.27 to 2.43 Å and 2 Cl at 2.79 Å. Stiff modes rule the phonons' mean energy, and far softer ones the atoms' motion, so that Huang–Rhys factor can't be trusted. This isn't the light of a transition within Hf's own d or f shells, which wasn't calculated. The hole is taken from its band's edge, though by this method it first traps itself in this crystal, by 0.77 eV, which would lower the zero-phonon line by as much. In our tests in GaN, this method's emission peaks were 0.15 to 0.9 eV too low.", "At a charge of −3, but for the move of the conduction-band bottom to HSE06's, electrons are bound hardly more deeply than in the perfect crystal, if at all, and may lie on the host. So that charge isn't counted. Whether a charge more negative than −1 is stable isn't known, since that turns on an energy that this method can't give.", "These numbers aren't settled, and are only for information. With the Fermi level at the valence-band top, the formation energy came out at 11.75 eV at a charge of −2 and 16.00 eV at −3. Counted from the valence-band top, the runs put the level (−1/−3) at 4.58 eV.", "With the Fermi level less than 1.01 eV above the valence-band top its energy is below zero, so it would form until it had pushed the Fermi level back."]}, "run_times": {"this_property": ["Our DFT code, r²SCAN single point (24 atoms, 24 k-points): 25 s on 4 vCPUs (Intel Xeon).", "Our DFT code, HSE06 single point with band energies (24 atoms, 3×3×3 k-mesh, bands at 3 k-points): 4.9 min on 16 vCPUs (Intel Xeon).", "Our DFT code, r²SCAN single point with band energies (24 atoms, 54 k-points, bands at 4 k-points): 47 s on 4 vCPUs (Intel Xeon).", "Our DFT code, r²SCAN DFPT Γ-point phonons, permittivity and Born charges with their ground state (24 atoms, 24 k-points, 32-point k-mesh for the field's response in a reduced basis): 9.6 min on 16 vCPUs (AMD EPYC).", "pydefect, finite-size charge corrections, 24 runs: 2 to 4 s each on 4 vCPUs (AMD EPYC), summing to 61 s.", "Our DFT code, r²SCAN single point, 6 runs (48 atoms, 1 k-point): from 6 s to 27 s (spin-polarised) on 16 vCPUs (Intel Xeon), summing to 69 s.", "Its runs, timed or not, include those on the perfect crystal, and any on an element, but not those behind its hull of competing phases."]}}